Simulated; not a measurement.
{"fragment": "Rh(CH3)(CO)2", "formula": "RhC3H3O2", "face": "Rh(100)", "about": "Part of a network of reactions for the thermal atomic layer deposition of Rh on itself. The slab was cut from the crystal at rev-vdW-DF2's lattice (a = 3.811 Å), and is 7.6 Å thick, with its lowest 60% of atoms held. In rev-vdW-DF2 its surface energy is 14% above that of the lowest face that was tried, (111). In rev-vdW-DF2's tests of this slab with Cl, CO and an adatom, a finer k-mesh than the energies' moved an energy of adsorption by up to 0.01 eV (0.6%), a wider cell (where the site was the same) by 0.007 eV (0.4%), and more held layers by 0.02 eV (1.1%), where the percentages are of those energies' mean size.", "method": "Plane-wave PAW DFT. rev-vdW-DF2 made the structures and vibrations, from starts that learned potentials proposed, and r²SCAN+rVV10, optB88-vdW and RPBE are single points on those structures. optB88-vdW is close kin to rev-vdW-DF2, so their agreement shows little, and RPBE has no dispersion, so it binds large fragments too weakly. A star marks what is adsorbed. Each fragment is alone in its cell on a clean face, where a film that grows is crowded and rough. Energies are electronic, with no zero-point energy unless they say so. The slab is Rh80, with its lowest 48 atoms held, in a cell of 1.16 nm² by 25 Å, with a dipole correction. Its k-mesh is 2×2 shifted for structures and 3×3 for energies, which are extrapolated from a Gaussian smearing of 0.2 eV. Each energy had a search for lower electronic states. rev-vdW-DF2's also tested for a magnet, and the other methods have spin only where it found one. Free molecules and solids were relaxed in rev-vdW-DF2 too, in cells and meshes of their own, and each method has one cutoff for them and the slab. Atoms count as bonded within 1.22 times the sum of their covalent radii plus 0.1 Å, and hollows of different stacking aren't told apart. Wavenumbers are with the slab held still, so by the reduced mass the stretch of a bond to one of its atoms is too low, by up to about half where that atom is much the lighter.", "search": "The learned potential PET-MAD relaxed 112 starts, which were made by docking it at random sites. It then tried 96 changes to the lowest. Another learned potential relaxed 144 more starts. DFT relaxed 5 of the proposed structures.", "known_errors": ["Against 9 binding energies of H, O and small molecules on Ru, Rh and Ir, derived from measurements, the mean absolute error was 0.33 eV (29% of the mean size) in rev-vdW-DF2, 0.49 (43%) in r²SCAN+rVV10, 0.33 (29%) in optB88-vdW and 0.29 (25%) in RPBE. In rev-vdW-DF2, all of them were too strong. RPBE's error is mostly that of NH₃ and two alkanes, which it binds too weakly or not at all. In rev-vdW-DF2, 7 differences between them of over 0.2 eV (0.61 on average) were 25% off, and 100% had the right sign. So rev-vdW-DF2 missed our pass mark (0.2 eV and 25%, with differences under 50% off and 85% right in sign). Trends between faces are barely tested. No measured case had a halogen, a precursor or a large ligand, or was on Mo or a compound.", "In all 26 whole reactions that were checked against tabulated enthalpies (of metal halides, carbonyls and RuO₄), all four methods put the way from the gaseous precursor to the film too far uphill, by a mean 1.6 to 1.9 eV a molecule (47% to 57% of the mean size). Their spread doesn't show this error, and how it's shared among the steps is unknown.", "A random 75 early fragments were searched again, about three times as hard and from another seed. In rev-vdW-DF2 that found a state over 0.1 eV lower (3% of a mean formation energy) in 6 of them, by at most 0.8 eV. The larger ones among them had had about 50 to 65 starts on PET-MAD, where later ones have 112."], "first_starts_that_became_something_else_on_PET-MAD": {"Rh(CH3)(CO)* + CO*": 2}, "formation_energy_eV": {"reaction": "Rh(solid) + 3 CH4(g) + 2 H2O(g) → Rh(CH3)(CO)2* + 6.5 H2(g)", "rev-vdW-DF2": 2.51, "r²SCAN+rVV10": 2.66, "optB88-vdW": 2.36, "RPBE": 3.79, "range": "1.43 eV, 51% of their mean size (0.30 eV without RPBE)", "signs": "agree"}, "in_rev-vdW-DF2": {"bonded": "Rh to 4 Rh; C to 1 Rh (×3)", "bonds_to_the_slab_Å": {"Rh1–Rh(s)": [2.59, 2.62, 2.66, 2.66], "C2–Rh(s)": [2.1], "C6–Rh(s)": [1.98], "C8–Rh(s)": [1.98]}, "own_bonds_Å": {"Rh1–C2": 2.41, "C2–H3": 1.1, "C2–H4": 1.1, "Rh1–H5": 1.93, "C2–H5": 1.15, "Rh1–C6": 2.04, "C6–O7": 1.18, "Rh1–C8": 2.04, "C8–O9": 1.18}, "bader_charge_e": -0.39, "bader_charges_e": {"Rh1": 0.28, "C2": -0.2, "H3": 0.04, "H4": 0.04, "H5": -0.01, "C6": 0.81, "O7": -1.08, "C8": 0.81, "O9": -1.08}, "work_function_eV": {"clean": 5.37, "with_it": 5.49}, "d_band_centre_of_the_bonded_atoms_when_clean_eV": -1.69, "largest_move_of_a_slab_atom_Å": 0.18, "wavenumbers_cm-1": "40 44 94 97 102 148 158 200 208 244 319 368 381 391 405 430 450 645 717 1236 1257 1393 1810 1830 2460 2918 2994", "poses_and_their_eV_above_it_on_the_structures_mesh": [["Rh to 4 Rh; C to 1 Rh (×3)", 0.0], ["Rh to 4 Rh; C to 1 Rh (×2)", 0.05], ["Rh to 4 Rh; C to 2 Rh; C to 1 Rh", 0.1], ["Rh to 4 Rh; C to 1 Rh (×2); C to 2 Rh", 0.14], ["Rh to 4 Rh; C to 1 Rh (×2)", 0.22]], "structure_Å": "Rh1 0.00 0.00 1.82; C2 1.68 -1.68 2.19; H3 2.73 -1.47 2.41; H4 1.42 -2.73 2.42; H5 1.10 -1.08 2.98; C6 -1.61 -1.23 2.08; O7 -2.23 -1.55 3.03; C8 1.21 1.62 2.08; O9 1.51 2.26 3.02; Rh(s) -1.47 -1.42 0.12; Rh(s) -1.36 1.36 0.04; Rh(s) 1.39 -1.39 0.13; Rh(s) 1.42 1.47 0.12"}, "run_times": ["a search for a fragment's poses with the learned potential PET-MAD (89 atoms): 642 s on 16 vCPUs (AMD EPYC).", "relaxations with a learned potential, and not DFT (89 atoms): 25 s on one shared H100.", "rev-vdW-DF2 relaxation of a slab, 6 runs (80 to 89 atoms): 67 to 793 s each on 16 vCPUs (AMD EPYC, Intel Xeon).", "rev-vdW-DF2 single point on a slab, with a search for lower electronic states, 4 runs (80 to 89 atoms): 36 to 1,529 s each on 16 vCPUs (AMD EPYC, Intel Xeon).", "r²SCAN+rVV10 single point on a slab, with a search for lower electronic states, 2 runs (80 to 89 atoms): 157 to 182 s each on 16 vCPUs (AMD EPYC).", "optB88-vdW single point on a slab, with a search for lower electronic states, 2 runs (80 to 89 atoms): 54 to 129 s each on 16 vCPUs (AMD EPYC, Intel Xeon).", "RPBE single point on a slab, with a search for lower electronic states, 2 runs (80 to 89 atoms): 100 to 153 s each on 16 vCPUs (Intel Xeon).", "rev-vdW-DF2 force constants of an adsorbate by finite differences in the DFT code, 2 runs (89 atoms): 535 to 717 s each on 16 vCPUs (AMD EPYC)."]}